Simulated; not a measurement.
{"formula": "Ni3Pt4", "space_group": "R3", "property": "orbital make-up of the electronic states", "method": {"name": "r²SCAN, with Löwdin's projections of the states", "program": "our DFT code", "known_error": "In our tests on 61 crystals, our DFT code and VASP agreed within 0.05 eV on a centre and 1 point on a share nine times in ten, but another choice of orbitals often changes a share by 10 to 60% of itself, and typically moves a centre by 0.1 eV, or by 0.3 for an early metal's d and 0.7 for a metal's p."}, "notes": ["Our DFT code projects the states on free atoms' orbitals, made orthogonal by Löwdin's method, and our own script averages over energy, so counts and shares are approximate.", "A shell's centre is the mean energy of the middle 80% of its filled states, over all its element's atoms, and its marks are the means around their 10% and 90% points. Its count includes its share of the bonds, so a formally empty shell has one too.", "Energies are from the Fermi level, and states are counted down to −12 eV. A shell may have gaps between its marks, so its centre is a mean and needn't be a level. Weight in a distant band can pull a mark far out, and the centre too.", "Densities of states are of both spins, and are converged to about 5%, except beside narrow peaks and in dips. Those at the Fermi level are averaged over about 0.1 eV, so beside a steep edge they take in its tail.", "The rest of the states lies in shells that aren't named, such as most elements' outer s, or in no orbital, as between the atoms. Most metals' empty p shells aren't projected on, so their neighbours' counts and shares take in part of that weight.", "These states are calculated without spin–orbit coupling, which would split Pt 5d.", "The remaining notes are on the crystal's structure and ground state.", "r²SCAN can give a metal moments that are too large, or that the real one lacks, and can choose the wrong order."], "values": {"filled_shells": {"Ni 3d": {"electrons_per_atom": 8.7, "centre_eV": -2.18, "lower_mark_eV": -4.3, "upper_mark_eV": -0.7}, "Pt 5d": {"electrons_per_atom": 9.0, "centre_eV": -3.71, "lower_mark_eV": -6.2, "upper_mark_eV": -0.9}}, "states_at_the_fermi_level_per_eV_per_atom": 0.97, "mean_states_per_eV_per_atom_in_ranges_from_the_fermi_level": {"−1.5 to 0 eV": 1.48, "−0.3 to 0 eV": 0.95, "0 to 0.3 eV": 0.96, "0 to 1.5 eV": 0.63}, "shares_at_the_fermi_level_percent": {"Ni 3d": 49, "Pt 5d": 43, "the rest": 8}, "states_at_the_fermi_level_per_eV_per_atom_of_its_element": {"Ni 3d": 1.12, "Pt 5d": 0.73}}, "structure": {"cell": {"a": 7.074, "c": 6.581}, "sites": [["Ni", "9b", 0.0479, 0.2365, 0], ["Pt", "3a", 0, 0, 0.3213], ["Pt", "9b", 0.138, 0.7096, 0.3382]], "relaxed_in": "r²SCAN", "starting_structure": "a calculated one from the Alexandria database"}, "ground_state": {"method": "r²SCAN", "program": "our DFT code", "energy_above_hull_meV_per_atom": 47, "magnetic_order": "ferromagnetic"}, "notes_on_the_results": {"notes": ["Within 1.5 eV of the Fermi level the density of states, per eV and atom and averaged over about 0.1 eV, is highest (2.09) at −1.25 eV. Within 1.5 eV of the Fermi level it is lowest (0.29) at the upper end of that range."]}, "run_times": {"this_property": ["Our DFT code, r²SCAN single point with density of states (7 atoms, 8×8×8 k-mesh, 15×15×15 k-mesh for the density of states, spin-polarised): 3.2 min on 16 vCPUs (AMD EPYC)."]}}